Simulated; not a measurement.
{"formula": "GaAlP2", "space_group": "P-4m2", "property": "Seebeck coefficient against doping and temperature", "of": {"carriers": "electrons"}, "method": {"name": "Boltzmann equation at a constant relaxation time, on r²SCAN's bands with spin–orbit coupling", "program": "The DFT code and BoltzTraP2 26.3.1"}, "notes": ["BoltzTraP2 interpolated the bands from 405 k-points that symmetry leaves distinct, and misses further points near the edges by about 1 meV.", "Each mass is that of one parabolic band with as many electrons and the same conductivity or Seebeck coefficient.", "The values without an axis are for grains of all orientations side by side.", "While one sign of carrier conducts, the coefficient depends on how the relaxation time changes with energy, and not on its length. The second set of values has scattering in proportion to the density of states, which in doped crystals missed measurements by more, nearly always falling short, and sometimes had the wrong sign.", "Doping only moves the Fermi level in the static crystal's bands, which is crude at 10²¹ per cm³. Phonon drag and polarons are left out, and whether the crystal can be so doped or so heated isn't calculated.", "The remaining notes are on the crystal's structure and ground state.", "The gap in r²SCAN is typically 20 to 30% too narrow, by our tests."], "caution": "Some of these results are doubtful; see the notes after them.", "structure": {"cell": {"a": 3.867, "c": 5.464}, "sites": [["Ga", "1a", 0, 0, 0], ["Al", "1c", 0.5, 0.5, 0.5], ["P", "2g", 0, 0.5, 0.2501]], "relaxed_in": "r²SCAN", "starting_structure": "a calculated one from the Materials Project"}, "values": {"net_doping_per_cm3": [1e+18, 1e+19, 1e+20, 1e+21], "seebeck_coefficient_microvolt_per_K": {"300 K": [-512, -318, -146, -44], "600 K": [-615, -418, -228, -85], "900 K": [-675, -477, -283, -121]}, "seebeck_coefficient_with_scattering_by_density_of_states_microvolt_per_K": {"300 K": [-453, -260, -102, -22], "600 K": [-554, -358, -175, -48], "900 K": [-612, -414, -224, -73]}, "seebeck_coefficient_by_axis_microvolt_per_K": {"a": {"300 K": [-521, -327, -156, -44], "600 K": [-625, -427, -236, -86], "900 K": [-682, -484, -289, -123]}, "c": {"300 K": [-501, -305, -131, -43], "600 K": [-600, -402, -215, -83], "900 K": [-663, -465, -273, -118]}}, "conductivity_over_relaxation_time_1e18_per_ohm_m_s": {"300 K": [0.054, 0.54, 5.5, 59], "600 K": [0.056, 0.56, 5.7, 60], "900 K": [0.058, 0.58, 5.8, 60]}, "conductivity_over_relaxation_time_by_axis_1e18_per_ohm_m_s": {"a": {"300 K": [0.046, 0.46, 5.0, 60], "600 K": [0.052, 0.52, 5.4, 60], "900 K": [0.055, 0.56, 5.7, 60]}, "c": {"300 K": [0.07, 0.69, 6.6, 59], "600 K": [0.064, 0.64, 6.3, 59], "900 K": [0.062, 0.62, 6.1, 59]}}, "undoped_seebeck_coefficient_microvolt_per_K": {"900 K": -94}, "undoped_seebeck_coefficient_with_scattering_by_density_of_states_microvolt_per_K": {"900 K": -352}, "undoped_seebeck_coefficient_by_axis_microvolt_per_K": {"a": {"900 K": -68}, "c": {"900 K": -142}}, "undoped_conductivity_over_relaxation_time_1e18_per_ohm_m_s": {"900 K": 0.00013}, "undoped_conductivity_over_relaxation_time_by_axis_1e18_per_ohm_m_s": {"a": {"900 K": 0.00012}, "c": {"900 K": 0.00013}}, "undoped_carriers_of_each_sign_per_cm3": {"900 K": 1200000000000000.0}, "fermi_level_above_the_conduction_band_bottom_eV": {"300 K": [-0.09, -0.02, 0.06, 0.29], "600 K": [-0.23, -0.11, 0.03, 0.28], "900 K": [-0.4, -0.22, -0.02, 0.27]}, "conductivity_mass_in_electron_masses": {"300 K": [0.52, 0.52, 0.51, 0.47], "600 K": [0.5, 0.5, 0.49, 0.47], "900 K": [0.49, 0.49, 0.49, 0.47]}, "seebeck_mass_in_electron_masses": {"300 K": [1.2, 1.2, 1.3, 1.5], "600 K": [1.3, 1.3, 1.3, 1.5], "900 K": [1.4, 1.4, 1.4, 1.5]}, "highest_power_factor_over_relaxation_time_1e10_W_per_m_K2_s": {"300 K": 13, "600 K": 43, "900 K": 87}, "doping_at_that_power_factor_per_cm3": {"300 K": 2e+20, "600 K": 1e+21, "900 K": 1e+21}, "seebeck_coefficient_at_that_power_factor_microvolt_per_K": {"300 K": -109, "600 K": -85, "900 K": -121}, "with_a_coefficient_of_at_least_100_microvolt_per_K": {"highest_power_factor_over_relaxation_time_1e10_W_per_m_K2_s": {"600 K": 42}, "doping_at_that_power_factor_per_cm3": {"600 K": 7e+20}, "seebeck_coefficient_at_that_power_factor_microvolt_per_K": {"600 K": -102}}, "gap_of_these_bands_eV": 1.86}, "ground_state": {"method": "r²SCAN", "program": "dft", "energy_above_hull_meV_per_atom": 4, "magnetic_order": "none"}, "notes_on_the_results": {"notes": ["The bands have a gap of 1.86 eV, against a gap of 1.88 eV without spin–orbit coupling.", "Within 0.3 eV of their bottom, the conduction bands have minima at a point near k = (0.46, 0.46, 0) (4 valleys, with one spin), at a point near k = (0.46, 0.46, 0) (one valley, with one spin), at M (one valley, with one spin, 0.04 eV higher), at a point near k = (0, 0, 0.11) (2 valleys, 0.06 eV higher) and further off at other points. Here k is in the reciprocal axes of the conventional cell. Valleys with a barrier of under 15 meV between them count as one. Where the coupling parts the spins, a valley that is named for a point may lie beside it.", "The undoped values hang on the gap, and the coefficient above all on the assumption that electrons and holes have the same relaxation time. At 900 K they hold only for a perfect crystal, since a real one's defects can outnumber so few carriers. At 900 K the coefficient can be tens of μV/K off, since the sums count no state over 18 kT from the Fermi level. At 300 and 600 K the gap is too wide for the sums to give them.", "The highest power factor is sought among the dopings of 10¹⁷ to 10²¹ per cm³ that give the coefficient the carriers' own sign, and leave the Fermi level within 0.5 eV of the gap. At 600 and 900 K it is still rising at one of those limits. At 600 K its coefficient is under 100 μV/K in size, so the carriers' own conduction of heat would leave a poor thermoelectric."], "on_the_method": {"known_error": "In our only tests with gaps over 1 eV in r²SCAN, on three oxides and TiCoSb, whose gaps reach 2.2 eV, it fell short of all 14 measured coefficients, typically by a third."}}, "run_times": {"this_property": ["r²SCAN+SOC single point with band energies, 2 runs (4 atoms, 108 k-points): 8 s (bands at 13 k-points) and 13 s (bands at 60 k-points) on 4 vCPUs (AMD EPYC).", "r²SCAN+SOC single point with band energies, 2 runs (4 atoms, 108 k-points): 7 s (bands at 154 k-points) and 13 s (bands at 214 k-points) on 16 vCPUs (AMD EPYC).", "BoltzTraP2, band interpolation and Boltzmann transport (4 atoms, 16 bands, 405 irreducible k-points): 44 s on 4 vCPUs (AMD EPYC).", "BoltzTraP2, band interpolation and search for valleys (4 atoms, 16 bands, 405 irreducible k-points): 46 s on 4 vCPUs (AMD EPYC).", "Together these used 13 vCPU-minutes."]}}